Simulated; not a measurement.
{"formula": "Sr2PdAu3Sn4", "space_group": "P-4m2", "property": "relaxed structure and formation energy", "method": {"name": "r²SCAN", "program": "dft", "known_error": "On alloys and other crystals with few anions or none in our tests, it missed measured formation enthalpies by 0.05 eV per atom and volumes by 1.5% on average. Its competing phases and elements may have used any of our builds. Put on one zero, their energies agreed within 0.13 meV per atom in nine of ten, but about one magnetic run in fifty ended in another state."}, "notes": ["A learned potential took the relaxation's first steps, and DFT finished it. No distortion of lower symmetry was looked for, except any that an order of spins or orbitals brings, so the crystal may be unstable against one.", "The values with spin–orbit coupling rest on a further run, with no atom moved. All the others leave it out.", "The hull is built from a list of measured and predicted phases of these elements, in the same method. Most of those were relaxed by a learned potential and then loosely by DFT, which in a few left the potential's cell as it was.", "In our tests the cohesive energies of 22 transition metals missed by 0.4 eV per atom on average, and a compound carries its elements' errors in proportion.", "The states at the Fermi level are averaged over about 0.1 eV.", "A label such as Au1 counts that element's sites, in the structure's order.", "The formation energy is relative to fcc Sr (ferromagnetic in r²SCAN, unlike the real metal; the moments lower that metal by about 8 meV per Sr atom), fcc Pd (ferromagnetic in r²SCAN, unlike the real metal; the moments lower that metal by about 10 meV per Pd atom), fcc Au and grey Sn.", "Our list of phases has no other structure of this formula, so none was compared.", "r²SCAN puts grey tin, the reference for Sn, about 0.1 eV per atom too far below white tin, the metal (against the real difference in Mehl et al., arXiv:2010.07168). So a metal's formation energy can be about 0.1 eV too high for each Sn atom, as our fit to measured intermetallics also finds, with a wide scatter. That changes its energy above the hull only where elemental Sn is a competing phase."], "values": {"formation_energy_eV_per_atom": -0.622, "energy_above_hull_meV_per_atom": 15, "cohesive_energy_eV_per_atom": 3.72, "band_gap_eV": 0.0, "states_at_fermi_level_per_eV_per_atom": 0.43, "unenhanced_sommerfeld_coefficient_mJ_per_K2_per_mol_of_atoms": 1.03, "density_g_per_cm3": 9.06, "volume_Å3_per_atom": 24.69, "magnetic_order": "none", "formation_energy_with_spin_orbit_eV_per_atom": -0.632, "band_gap_with_spin_orbit_eV": 0.0, "states_at_fermi_level_with_spin_orbit_per_eV_per_atom": 0.44, "dimensions_of_bonding": 3, "is_polar": false, "nearest_neighbours_Å": {"Au–Sn": 2.69, "Pd–Sn": 2.71, "Sr–Pd": 3.57}, "neighbours": {"Sr": "2 Pd at 3.57 Å, 6 Au (2 at 3.57 and 4 at 3.59 Å) and 8 Sn (4 at 3.58 and 4 at 3.74 Å) [1 more Sn at 4.04 Å]", "Pd": "4 Sn at 2.71 Å, 4 Au at 3.32 Å and 4 Sr at 3.57 Å", "Au1": "4 Sn at 2.71 Å, 4 Pd at 3.32 Å and 4 Sr at 3.57 Å", "Au2": "5 Sn (1 at 2.69 and 4 at 2.82 Å) and 4 Sr at 3.59 Å", "Sn1 and Sn2": "4 Au at 2.82 Å, 4 Sn at 3.32 Å and 4 Sr at 3.74 Å [distorted cuboctahedron]", "Sn3": "3 Au (1 at 2.69 and 2 at 2.71 Å), 2 Pd at 2.71 Å and 4 Sr at 3.58 Å [1 more Sr at 4.04 Å]"}, "lowest_mixture_of_other_formulas": [{"formula": "SrAu2Sn2", "space_group": "P4/nmm", "share_of_atoms": 0.5, "formation_energy_eV_per_atom": -0.585, "structure_is_from": "the Materials Project"}, {"formula": "SrAuSn", "space_group": "Pnma", "share_of_atoms": 0.3, "formation_energy_eV_per_atom": -0.815, "structure_is_from": "the Materials Project"}, {"formula": "PdSn", "space_group": "Pnma", "share_of_atoms": 0.2, "formation_energy_eV_per_atom": -0.503, "structure_is_from": "the Materials Project"}], "energy_above_that_mixture_meV_per_atom": 15}, "structure": {"cell": {"a": 4.694, "c": 11.203}, "sites": [["Sr", "2g", 0, 0.5, 0.2396], ["Pd", "1a", 0, 0, 0], ["Au", "1b", 0.5, 0.5, 0], ["Au", "2g", 0, 0.5, 0.6389], ["Sn", "1c", 0.5, 0.5, 0.5], ["Sn", "1d", 0, 0, 0.5], ["Sn", "2g", 0, 0.5, 0.879]], "relaxed_in": "r²SCAN", "before_relaxation": {"source": "a calculated one from the Alexandria database", "space_group": "P-4m2", "cell": {"a": 4.677, "c": 11.595}, "sites": [["Sr", "2g", 0, 0.5, 0.2385], ["Pd", "1a", 0, 0, 0], ["Au", "1b", 0.5, 0.5, 0], ["Au", "2g", 0, 0.5, 0.6438], ["Sn", "1c", 0.5, 0.5, 0.5], ["Sn", "1d", 0, 0, 0.5], ["Sn", "2g", 0, 0.5, 0.8776]]}}, "notes_on_the_results": {"notes": ["No lower state came from starting with parallel spins."]}, "run_times": {"relaxation_and_ground_state": ["The learned potential PET-MAD, first guess at the structure, which DFT may not use (10 atoms): 14 s on 4 vCPUs (AMD EPYC).", "r²SCAN single point, 5 runs (10 atoms): from 12 s (128 k-points, light settings) to 24 s (384 k-points) on 4 vCPUs (AMD EPYC), summing to 92 s.", "r²SCAN relaxation (10 atoms, 144 k-points, 4 steps): 27 s on 4 vCPUs (AMD EPYC).", "r²SCAN single point with band energies (10 atoms, 196 k-points, bands at 101 k-points): 18 s on 16 vCPUs (AMD EPYC).", "r²SCAN single point with density of states (10 atoms, 72 k-points, 576-point k-mesh for the density of states): 25 s on 4 vCPUs (AMD EPYC).", "r²SCAN+SOC single point with density of states (10 atoms, 72 k-points, 576-point k-mesh for the density of states): 29 s on 16 vCPUs (AMD EPYC).", "Together these used 23 vCPU-minutes."]}}